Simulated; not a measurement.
{"formula": "La6YIn2", "space_group": "C2/m", "property": "optical response and colour of a metal", "method": {"name": "r²SCAN", "program": "dft", "known_error": "In our tests on 21 metals, its reflectance near 633 nm missed the measured one by 4 percentage points in the median, but by 19 to 28 in copper, TiN and AuAl₂, and in an earlier test by 38 in VN."}, "notes": ["The spectrum is that of independent particles, without local fields or spin–orbit coupling. The free electrons' damping isn't calculated, but taken as 0.1 eV. The transitions between bands are smeared by 0.1 eV, and their lifetimes, which would smooth peaks and dips, are left out.", "A reflectance is a flat surface's at normal incidence, and the colour is that of its mirror reflection in daylight. They and ε are means over polarisations. The film is free-standing and has that mean ε, and the sunlight is AM1.5G. The sphere is far smaller than the wavelength, and a value for a range is a mean over photon energy.", "r²SCAN misplaces the f levels of La, so the transitions from or to them are unreliable.", "The lowest plasmon is taken as the first energy at which ε₁ rises through zero with an ε₂ under 2, or under 5 if that zero is sharp. The strongest peak of energy loss can lie far higher. Over 8 eV ε₁ often grazes zero, so the plasmon can be many eV wide, and another zero could have counted. Its energy hasn't been tested against measurement."], "values": {"unscreened_plasma_energy_of_free_electrons_eV": 2.37, "least_unscreened_plasma_energy_over_polarisations_eV": 2.21, "polarisation_of_plasmon_and_onset": "in the direction in which the crystal conducts best", "lowest_plasmon_eV": 10.73, "interband_onset_eV": null, "reflectance_percent": {"450 nm": 66, "550 nm": 67, "633 nm": 67, "650 nm": 67}, "permittivity_at_633_nm": {"ε1": -12, "ε2": 25}, "interband_ε2": {"0.5 eV": 90, "0.75 eV": 66, "1 eV": 51, "1.25 eV": 44, "1.5 eV": 36, "2 eV": 24, "3 eV": 8.9, "5 eV": 5.2}, "plasmonic_quality_−ε1/ε2_at_633_nm": 0.49, "colour_CIELAB": {"L*": 86, "a*": -1, "b*": 1, "C*": 1}, "sunlight_absorbed_by_an_opaque_piece_percent": 33, "daylight_through_a_10_nm_film_percent": 20, "width_of_hyperbolic_range_eV": 0.0, "absorption_of_a_small_sphere_in_water_um2_per_um3": {"400 to 700 nm": 16, "700 to 1350 nm": 3.6}, "mean_interband_ε2_from_800_to_2500_nm": 55}, "structure": {"cell": {"a": 15.908, "b": 4.752, "c": 8.381, "beta": 110.06}, "sites": [["La", "4i", 0.0938, 0, 0.6402], ["La", "4i", 0.2204, 0, 0.3464], ["La", "4i", 0.3194, 0, -0.0011], ["Y", "2a", 0, 0, 0], ["In", "4i", 0.4433, 0, 0.6969]], "relaxed_in": "r²SCAN", "starting_structure": "a calculated one from the Alexandria database"}, "ground_state": {"method": "r²SCAN", "program": "dft", "energy_above_hull_meV_per_atom": 64, "magnetic_order": "none"}, "notes_on_the_results": {"notes": ["The free electrons' plasma energy is 2.37 eV (2.6 at 19° from c, 2.3 at 39° from a and 2.2 along b). The plasmon is given for light polarised in the direction in which the crystal conducts best. That polarisation's ε₁ first rises through zero at 0.40 eV, but with an ε₂ of 127 that is too damped to count as a plasmon. The lowest zero that is sharp, or has little loss, is the plasmon at 10.73 eV.", "For light polarised in the direction in which the crystal conducts best, the ε₂ of the transitions between bands is already over 1 at 0.3 eV, the lowest energy that is looked at, so no onset is given. A clear window, in which it stays under 1 just above the plasmon, is looked for only where the plasmon lies under 5 eV.", "At 633 nm, depending on the polarisation, the reflectance runs from 65 to 70%, a contrast of 5 points.", "The absorption of a small sphere of it in water has no strong, clear peak between 0.5 and 5 eV, but rises to 100 μm² per μm³ by 5 eV. The sphere's plasmon needs ε₁ near −3.5 and a small ε₂.", "From 0.48 eV to 1.17 eV, ε₁ is negative for one polarisation and positive for another, and that is the widest of several such stretches. But to count as hyperbolic it has to be larger in size than ε₂ in both, and no such range is 0.05 eV wide. Within that stretch it comes nearest at 0.96 eV, where ε is −19 + 54i at 28° from c and 13 + 56i at 48° from a."]}, "run_times": {"this_property": ["r²SCAN single point with independent-particle optics (9 atoms, 225 k-points, 210 bands, k·p interpolation between the k-points): 81 s on 16 vCPUs (AMD EPYC)."]}}